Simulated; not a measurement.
{"formula": "LiPt2CdH", "space_group": "P4/mmm", "property": "plasma frequency and Fermi velocity", "method": {"name": "r²SCAN", "program": "The DFT code and BoltzTraP2 26.3.1", "known_error": "In our tests on 28 metals, its plasma frequencies missed the measured ones by 13% in the median and were mostly too high, most of all in the magnets Fe and FeSn, at 1.7 and 2.6 times the measured."}, "notes": ["BoltzTraP2 interpolated the bands from 1872 irreducible k-points. The sums over the Fermi surface are at 300 K, without spin–orbit coupling. The plasma frequency is Drude's, unscreened. All electrons are taken to have one mean free path λ, which isn't calculated. Correlations that make electrons heavier are left out."], "structure": {"cell": {"a": 3.977, "c": 4.048}, "sites": [["Li", "1a", 0, 0, 0], ["Pt", "2e", 0, 0.5, 0.5], ["Cd", "1c", 0.5, 0.5, 0], ["H", "1b", 0, 0, 0.5]], "relaxed_in": "r²SCAN", "starting_structure": "a calculated one from the Open Quantum Materials Database"}, "values": {"plasma_frequency_eV": 6.69, "rms_fermi_velocity_1e5_m_per_s": 10.5, "resistivity_times_mean_free_path_1e-16_ohm_m2": 11.9, "lowest_plasma_frequency_eV": 6.68, "highest_plasma_frequency_eV": 6.69, "resistivity_times_mean_free_path_along_best_axis_1e-16_ohm_m2": 11.9, "resistivity_times_mean_free_path_along_worst_axis_1e-16_ohm_m2": 11.9}, "ground_state": {"method": "r²SCAN", "program": "dft", "energy_above_hull_meV_per_atom": 21, "magnetic_order": "none"}, "notes_on_the_results": {"notes": ["The plasma frequency is 6.69 eV in the ab plane and 6.68 along c, with a root mean square of 6.69. On their own k-mesh, these sums have 0.20 states per eV and atom at the Fermi level."]}, "run_times": {"this_property": ["r²SCAN single point with band energies, 5 runs (5 atoms, 686 k-points): from 11 s (bands at 292 k-points) to 21 s (bands at 320 k-points) on 4 vCPUs (Intel Xeon), summing to 78 s.", "r²SCAN single point with band energies, 2 runs (5 atoms, 686 k-points): 7 s (bands at 720 k-points) and 9 s (bands at 1,872 k-points) on 16 vCPUs (Intel Xeon).", "BoltzTraP2, band interpolation and Boltzmann transport, 4 runs (5 atoms, 4 bands): from 10 s (292 irreducible k-points) to 44 s (1,872 irreducible k-points) on 4 vCPUs (Intel Xeon), summing to 87 s.", "Together these used 15 vCPU-minutes."]}}